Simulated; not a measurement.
{"film": "amorphous In–Ga–Zn oxide (In:Ga:Zn = 3:1:1)", "defect": "one N in place of an O", "series": "N atoms in place of O in amorphous In–Ga–Zn oxide (In:Ga:Zn = 3:1:1), from site to site", "method": "Plane-wave PAW DFT in our DFT code, at the one k-point (¼, ¼, ¼) and at the film's own fixed lattice. r²SCAN found the structures, with the middle of a smooth cutoff at 330 eV in the searches and then at 540 eV. HSE06, DD-PBE0 and HISS are single points at those structures, at 510 eV. DD-PBE0 has 1/ε∞ = 0.26 of exact exchange, by the film's calculated ε∞, and HISS is a double range-separated hybrid. An even number of electrons was relaxed without spin, and then tested for a lower magnetic state in r²SCAN, but not in the hybrids. \"HSE06, relaxed\" is no single point, but has each structure converged again in HSE06. At each charge DFT relaxed starting structures about the site. Where a first round of those gave a form of the wanted sort, with an even number of electrons, a learned potential proposed more. The lowest form of that sort was taken, which needn't be the lowest in the cell. Where hops were searched, it then settled, step by step, into any lower minimum that it reaches with its charge kept, either over less than 0.2 eV or, if that minimum is no hop away, by a way no higher than its lowest hop. The film wasn't annealed about it. At −1 it's the ion N³⁻ at the chosen O's site, or within 2.5 Å of it. At 0 that N has one hole, and at +1 it's bonded to a neighbouring O, wherever the two then lie. A lone N with two holes, or one that is bonded to several O, wasn't searched. A single hole counts as trapped if two atoms have at least 0.45 of its spin in r²SCAN, by Hirshfeld's moments. r²SCAN tends to spread a hole, and to distort the film too little about it. It may find none where a hybrid would, and the hybrids' single points may bind one too weakly. That, or a missed form, would make the correlation energy U too low. A formation energy has the Fermi level at the same method's conduction edge, counts N from ½N₂ and O from ½O₂ at rest, and has Kumagai and Oba's correction for a charge's images. A level (q/q′) is the Fermi level at which those charges' lowest forms tie. Unless they say otherwise, levels are counted from the same method's conduction edge in the perfect cell, with its atoms at rest, so a positive one is in the band. The valence edge is that cell's highest filled level, and a level under it means that the holes would rather be in the band. Two charges' forms may lie at different places, and what is calculated from both then includes the energy of that move. The edges are from a 2×2×2 mesh through Γ. Electrons that spread over more than a quarter of the atoms are the band's, and give no value. Atoms' charges and spins, lengths and harmonic wavenumbers are r²SCAN's, the last with all but the defect's own atoms held. A free energy adds the ideal gases, those atoms' modes and an O₂'s spin states, less the chosen O's three modes for each O of the film that those atoms include or replace, and no other change in the film's vibrations or edges. To see whether the glass itself had relaxed, each of r²SCAN's forms was undone and relaxed, which can miss a gain. A form one hop away wasn't, and may include one. It's the end of a hop that was recorded, and others may end lower. In, Ga and Zn count as bonded to O, F or N within 2.65, 2.35 and 2.5 Å, and to Cl within 0.35 more. Two anions are bonded within 2.1 Å, or 2.3 with Cl. A metal's count of O leaves out an added O₂. Its bond to O is broken or made if it passes that length by 0.15 Å on both sides. Coordinates are in Å from the middle of the defect's anions, or from the O that has most of a lone hole, as are a form's distances to the chosen site and to other forms. The film's change leaves out any atom that is added or taken out, with its bonds.", "film's_making": "The film is modelled by 8 cubic, periodic and stoichiometric cells of 168 atoms, with no surface and no hydrogen of their own. A learned potential cooled each from a melt, at 10 K/ps from 1,900 to 700 K, at no pressure. r²SCAN relaxed the cells to zero pressure, though a cube keeps a shear stress of about 1 GPa, and aged them: it put a vacancy (neutral, and +2) or a proton at each O, or a hydride beside each metal atom, relaxed, undid that and relaxed again, and kept any form that was over 0.04 eV lower with no O–O or metal–metal bond. A wider search can still find lower ones. A sputtered or ALD film isn't made so, and its structure may differ.", "known_errors": "At 30 sites of ten such defects in three compositions, r²SCAN's search was repeated with up to twice the starts and other random shakes. Of their 55 forms, 51 kept their energy within 0.05 eV. The other four differed by 0.3 to 0.5 eV (20 to 35% of r²SCAN's mean gap), two each way, so a search can miss a lower form. In cells four times as large, relaxed again in r²SCAN at the lower cutoff and with no new search, 55 formation energies moved by 0.13 eV, and 39 levels by 0.12 (root mean squares; both about 9% of that gap). Those of charged added O, of two holes and of two trapped electrons moved by up to 0.5. At the same structures, 16 r²SCAN levels differed in VASP by 0.04 eV, and 47 formation energies by 0.08 (root mean squares; 3 and 6% of that gap). From each method's conduction edge, 27 two-electron levels of added O, and of N, F or Cl in an O's place, lay on average 0.60 eV higher in r²SCAN than in the RPA with G₀W₀'s edge, and 0.42 higher in HSE06 (20 and 14% of G₀W₀'s gap). DD-PBE0's and HISS's differed from the RPA's by 2 and 4% of it (root mean squares).", "lab_check": "No energy or level of this defect in an amorphous film was compared with a measurement, so those and their trends with composition are unchecked. In crystals, the enthalpies of making Zn₃N₂, GaN and InN from their metals' oxides and N₂, with O₂ given off, were compared with measured ones, at 298 K and with r²SCAN's harmonic modes. HSE06's were 8% too low (0.39 eV for each N; a root mean square), which misses our bar of 0.2 eV, DD-PBE0's 8%, r²SCAN's 6% and HISS's 3%. HSE06's changes between metals were off by 22% of the measured changes, within our bar of 50%. In crystalline ZnO, the (0/−1) level's depth under the conduction edge was compared with a measured optical threshold. HSE06's was 45% too shallow (0.95 eV), which misses our bar of 0.3 eV, r²SCAN's 72%, DD-PBE0's 30% and HISS's 27%, though a threshold can overstate a level's depth. There HSE06 puts most of the neutral form's hole on N, as is observed. The level's change between oxides is unchecked. HSE06's gap of amorphous InGaZnO₄ is 21% under measured ones, and DD-PBE0's and HISS's are 8 to 9% over.", "cell": {"atoms": "In42 Ga14 Zn14 O98", "side_Å": 13.01, "film's_density_g/cm³": 6.27}, "site": "cell 4, site 144 (InZn3), an O that was chosen at random, apart from its cell's others", "that_O_in_the_perfect_film": {"its_metals_(and_how_many_O_each_has)": "Zn at 1.96 Å (4 O), Zn at 2.06 Å (5 O), In at 2.08 Å (5 O), Zn at 2.14 Å (4 O)", "Bader_charge_e": -1.26, "electron's_potential_energy_over_the_mean_at_O_eV": 0.15, "atoms_within_3.5_Å_of_it_xyz": "O 0.00 0.00 0.00; Zn -0.48 -0.89 -1.68; Zn 1.67 -0.32 1.17; In -1.28 0.06 1.64; Zn 1.15 1.79 -0.19; O 2.71 0.53 -0.29; O 0.45 0.29 2.78; O -1.41 -2.24 1.13; O 0.03 2.42 -1.59; O 1.07 -0.39 -2.90; O -1.62 2.21 1.71; O -2.46 -0.72 -2.04; Zn 2.64 -0.90 -1.75; O 2.08 -2.08 1.79"}, "cell's_gap_eV": {"r²SCAN": 1.3, "HSE06": 2.39, "DD-PBE0": 3.17, "HISS": 3.3, "HSE06, relaxed": 2.48}, "calculated_static_permittivity_in_the_correction": 13.9, "charges": [{"charge": "+1", "starting_structures": "33", "it_is": "N bonded to an O", "bonds": ["O–N at 1.548 Å"], "its_anions": [{"atom": "O", "its_metals_(and_how_many_O_each_has)": "In at 2.27 Å (5 O), In at 2.28 Å (5 O), In at 2.29 Å (6 O)", "Bader_charge_e": -0.92}, {"atom": "N", "its_metals_(and_how_many_O_each_has)": "Zn at 2.01 Å (3 O), Zn at 2.12 Å (3 O), In at 2.12 Å (3 O)", "Bader_charge_e": -0.85}], "from_the_chosen_site_Å": 1.91, "film's_change": {"furthest_move": "Zn by 0.63 Å", "move_over_0.5_Å": "1 Zn", "bonds_broken": "1 Zn–O", "bonds_made": "1 Zn–O"}, "atoms_within_3.5_Å_xyz": "O -0.27 -0.66 0.30; N 0.27 0.66 -0.30; In -0.46 1.96 1.22; Zn 0.29 0.57 -2.31; Zn 2.21 1.12 0.44; In 1.32 -1.62 1.62; In -0.44 -2.46 -1.10; In -2.39 -0.94 1.09; O 0.13 -1.38 -2.80; O -2.11 1.00 2.13; O 1.15 -2.98 0.10; O 1.41 1.97 2.15; O 3.03 -0.47 1.18; O -1.66 0.87 -2.81", "its_own_atoms'_wavenumbers_cm⁻¹": [705, 634, 439, 373, 328, 283], "highest_filled_Kohn–Sham_level,_where_it's_over_the_valence_edge_and_lies_at_the_defect,_from_the_conduction_edge_eV": {"HSE06, relaxed": -2.24}, "formation_energy_eV": {"r²SCAN": 4.71, "HSE06": 4.78, "DD-PBE0": 5.14, "HISS": 5.37, "HSE06, relaxed": 4.81}, "of_which_the_images'_correction_in_r²SCAN_eV": 0.1, "to_add_for_a_free_energy_eV": {"against": "1 bar of N₂ and 0.2 bar of O₂"}}, {"charge": "0", "starting_structures": "7, of which 1 shared their charge with a band, or had no bond to hold it", "its_anions": [{"atom": "N", "its_metals_(and_how_many_O_each_has)": "Zn at 1.92 Å (3 O), Zn at 1.99 Å (3 O), In at 2.09 Å (4 O)", "Bader_charge_e": -1.08, "spin": 0.8}], "atoms_with_at_least_0.1_of_the_hole's_spin": [{"atom": "N", "its_metals_(and_how_many_O_each_has)": "Zn at 1.92 Å (3 O), Zn at 1.99 Å (3 O), In at 2.09 Å (4 O)", "Bader_charge_e": -1.08, "spin": 0.8, "is_the_defect's_own_atom": true}], "from_the_chosen_site_Å": 0.33, "film's_change": {"furthest_move": "Zn by 0.65 Å", "move_over_0.5_Å": "1 Zn", "bonds_made": "1 Zn–O"}, "atoms_within_3.5_Å_xyz": "N 0.00 0.00 0.00; Zn -0.40 -0.70 -1.74; Zn 1.68 -0.03 1.07; In -1.15 0.45 1.69; O -1.24 -2.06 1.16; O 0.62 0.62 2.81; O 0.21 2.60 -1.42; O 2.92 0.75 -0.23; Zn 1.85 2.40 -0.37; O 1.17 -0.15 -2.92; O -2.40 -0.46 -2.15; Zn 2.73 -0.64 -1.74; O 2.25 -1.75 1.79; O -1.44 2.57 1.78; O -0.61 -2.66 -2.12", "formation_energy_eV": {"r²SCAN": 4.27, "HSE06": 4.3, "DD-PBE0": 4.3, "HISS": 4.32, "HSE06, relaxed": 4.3}}, {"charge": "−1", "starting_structures": "21", "it_is": "a nitride ion", "its_anions": [{"atom": "N", "its_metals_(and_how_many_O_each_has)": "Zn at 1.91 Å (3 O), Zn at 1.97 Å (4 O), Zn at 2.00 Å (3 O), In at 2.06 Å (4 O)", "Bader_charge_e": -1.46}], "from_the_chosen_site_Å": 0.05, "film's_change": {"furthest_move": "Zn by 0.20 Å"}, "atoms_within_3.5_Å_xyz": "N 0.00 0.00 0.00; Zn -0.45 -0.91 -1.62; Zn 1.62 -0.43 1.03; Zn 1.00 1.73 -0.10; In -1.25 0.09 1.64; O 2.78 0.52 -0.30; O 0.44 0.33 2.87; O -1.42 -2.35 1.16; O 0.16 2.54 -1.61; O 1.11 -0.41 -2.92; O -1.59 2.28 1.77; Zn 2.66 -0.88 -1.74; O -2.47 -0.73 -2.10; O 2.12 -2.10 1.81", "its_own_atoms'_wavenumbers_cm⁻¹": [673, 578, 420], "highest_filled_Kohn–Sham_level,_where_it's_over_the_valence_edge_and_lies_at_the_defect,_from_the_conduction_edge_eV": {"r²SCAN": -0.25, "HSE06": -1.14, "DD-PBE0": -1.91, "HISS": -1.87, "HSE06, relaxed": -1.25}, "formation_energy_eV": {"r²SCAN": 4.41, "HSE06": 4.21, "DD-PBE0": 3.89, "HISS": 4.0, "HSE06, relaxed": 4.16}, "of_which_the_images'_correction_in_r²SCAN_eV": 0.1, "to_add_for_a_free_energy_eV": {"against": "1 bar of N₂ and 0.2 bar of O₂", "100 °C": -0.04}}], "between_the_charges'_forms_in_r²SCAN_Å": {"+1 and 0": 1.6, "+1 and −1": 1.9, "0 and −1": 0.3}, "levels_from_the_conduction_edge_eV": {"(+1/−1)": {"r²SCAN": -0.15, "HSE06": -0.28, "DD-PBE0": -0.63, "HISS": -0.69, "HSE06, relaxed": -0.33}, "(+1/0)": {"r²SCAN": -0.44, "HSE06": -0.48, "DD-PBE0": -0.84, "HISS": -1.05, "HSE06, relaxed": -0.51}, "(0/−1)": {"r²SCAN": 0.14, "HSE06": -0.09, "DD-PBE0": -0.42, "HISS": -0.32, "HSE06, relaxed": -0.14}}, "those_levels_over_the_valence_edge_eV": {"(+1/−1)": {"r²SCAN": 1.16, "HSE06": 2.1, "DD-PBE0": 2.55, "HISS": 2.62, "HSE06, relaxed": 2.16}, "(+1/0)": {"r²SCAN": 0.87, "HSE06": 1.91, "DD-PBE0": 2.34, "HISS": 2.25, "HSE06, relaxed": 1.97}, "(0/−1)": {"r²SCAN": 1.45, "HSE06": 2.3, "DD-PBE0": 2.76, "HISS": 2.98, "HSE06, relaxed": 2.34}}, "correlation_energy_U,_the_second_electron's_level_less_the_first's_eV": {"r²SCAN": 0.58, "HSE06": 0.38, "DD-PBE0": 0.42, "HISS": 0.73, "HSE06, relaxed": 0.37}, "stablest_of_these_charges_at_the_conduction_edge,_before_any_hop": {"r²SCAN": "0", "HSE06": "−1", "DD-PBE0": "−1", "HISS": "−1", "HSE06, relaxed": "−1"}, "those_methods_agree_on_it": false, "formation_energy_of_this_site's_bare_vacancy,_before_any_settling_elsewhere,_by_charge_eV": {"+2": {"r²SCAN": 2.72, "HSE06": 2.81, "DD-PBE0": 3.51, "HISS": 3.78, "HSE06, relaxed": 2.89}, "0": {"r²SCAN": 3.06, "HSE06": 2.9, "DD-PBE0": 2.94, "HISS": 3.41, "HSE06, relaxed": 2.91}}, "energy_of_filling_it_from_½N₂,_with_electrons_at_the_conduction_edge_eV": {"from charge 0 to −1": {"r²SCAN": 1.35, "HSE06": 1.31, "DD-PBE0": 0.95, "HISS": 0.59, "HSE06, relaxed": 1.25}, "from charge +2 to −1": {"r²SCAN": 1.69, "HSE06": 1.4, "DD-PBE0": 0.38, "HISS": 0.22, "HSE06, relaxed": 1.27}}, "notes": ["At charge −1, in r²SCAN, the highest filled level lies over the conduction edge or within 0.3 eV of it, so in a larger cell the band may take its electrons."], "note_on_the_runs": "A run of rough relaxations has up to four, with the time of all and the steps of the longest.", "run_times": ["rough r²SCAN relaxations of a search, in our DFT code, 25 runs (168 atoms): 90 to 1,526 s each on 4 vCPUs (AMD EPYC, Intel Xeon).", "relaxations with a learned potential, and not DFT, 2 runs (168 atoms): 6 s each on one shared H100.", "r²SCAN relaxation and single point, in our DFT code, 3 runs (168 atoms): 214 to 499 s each on 8 vCPUs (AMD EPYC, Intel Xeon).", "single points in HSE06, DD-PBE0, HISS, with the search for lower states, in our DFT code, 3 runs (168 atoms): 43 to 100 s each on one H100.", "HSE06 relaxation and single point, in our DFT code, 3 runs (168 atoms): 32 to 43 s each on one H100.", "r²SCAN force constants by finite differences, in our DFT code, 3 runs (168 atoms): 188 to 474 s each on 8 vCPUs (AMD EPYC, Intel Xeon).", "the molecule N₂ in each method, with its modes, in our DFT code (2 atoms): 130 s on 8 vCPUs (AMD EPYC).", "the molecule O₂ in each method, in our DFT code (2 atoms): 46 s on one H200.", "rough r²SCAN relaxations of a search, in our DFT code (168 atoms): 7 s on one H200.", "r²SCAN relaxation and single point, in our DFT code (168 atoms): 14 s on one H200.", "single points in HSE06, DD-PBE0, HISS, with the search for lower states, in our DFT code (168 atoms): 46 s on one H200.", "HSE06 relaxation and single point, in our DFT code (168 atoms): 28 s on one H200.", "single points in r²SCAN, HSE06, DD-PBE0, HISS, with the search for lower states, in our DFT code (168 atoms): 146 s on one H200.", "single points in HSE06, with the search for lower states, in our DFT code (168 atoms): 36 s on one H200."]}